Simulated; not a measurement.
{"formula": "BaZn2GaSi", "space_group": "I4mm", "property": "electric field gradients and quadrupole couplings", "method": {"name": "r²SCAN", "program": "dft", "known_error": "In our tests on 74 crystals, 83 quadrupole couplings of various elements lay typically 10% from the measured ones, and within 25% four times in five, though small ones can be far off."}, "notes": ["The gradients are for atoms at rest. Vzz is the tensor's principal value of largest size. A coupling is the size of eQVzz/h, for the isotope's tabulated quadrupole moment Q (Stone, IAEA, INDC(NDS)-0833, 2021)."], "caution": "Some of these results are doubtful; see the notes after them.", "structure": {"cell": {"a": 4.441, "c": 10.687}, "sites": [["Ba", "2a", 0, 0, 0], ["Zn", "4b", 0, 0.5, 0.2489], ["Ga", "2a", 0, 0, 0.3805], ["Si", "2a", 0, 0, 0.6217]], "relaxed_in": "r²SCAN", "starting_structure": "a calculated one from the Open Quantum Materials Database"}, "values": {"sites": {"Ba": {"Vzz_1e21_V_per_m2": 4.88, "asymmetry": 0.0, "isotope": "137Ba", "quadrupole_coupling_size_MHz": 27.9, "highest_NQR_line_MHz": 13.9}, "Zn": {"Vzz_1e21_V_per_m2": -3.26, "asymmetry": 0.39, "isotope": "67Zn", "quadrupole_coupling_size_MHz": 9.63, "highest_NQR_line_MHz": 2.81}, "Ga": {"Vzz_1e21_V_per_m2": 0.45, "asymmetry": 0.0, "Vzz_axis": "along c (towards a neighbouring Si)", "isotope": "69Ga", "quadrupole_coupling_size_MHz": 1.87, "highest_NQR_line_MHz": 0.934}, "Si": {"Vzz_1e21_V_per_m2": 1.3, "asymmetry": 0.0}}}, "ground_state": {"method": "r²SCAN", "program": "dft", "energy_above_hull_meV_per_atom": 23, "magnetic_order": "none"}, "notes_on_the_results": {"notes": ["By Löwdin's projections, Ga's p orbital along the axis of Vzz holds 0.85 electrons, and the two across it 0.95 each on average. These counts move charge from anions to cations, so they compare only between sites with like neighbours, and to about 0.03 electron. In our tests an imbalance of under 0.2 electron followed the gradient poorly.", "At Ba, Zn and Si, a coarser mesh of k-points may change the gradient by up to a quarter, or by 0.04 × 10²¹ V/m² where it is small."]}, "run_times": {"this_property": ["r²SCAN single point with electric field gradients, 2 runs (5 atoms): 23 s (1,728 k-points) and 45 s (4,000 k-points) on 4 vCPUs (AMD EPYC).", "r²SCAN single point (5 atoms, 864 k-points): 19 s on 4 vCPUs (AMD EPYC).", "Together these used 5.8 vCPU-minutes."]}}